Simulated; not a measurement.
{"formula": "BaAu4Ge12", "space_group": "Im-3", "property": "plasma frequency and Fermi velocity", "method": {"name": "r²SCAN", "program": "The DFT code and BoltzTraP2 26.3.1", "known_error": "In our tests on 28 metals, its plasma frequencies missed the measured ones by 13% in the median and were mostly too high, most of all in the magnets Fe and FeSn, at 1.7 and 2.6 times the measured."}, "notes": ["BoltzTraP2 interpolated the bands from 249 irreducible k-points. The sums over the Fermi surface are at 300 K, without spin–orbit coupling. The plasma frequency is Drude's, unscreened. All electrons are taken to have one mean free path λ, which isn't calculated. Correlations that make electrons heavier are left out."], "values": {"plasma_frequency_eV": 2.43, "rms_fermi_velocity_1e5_m_per_s": 4.28, "resistivity_times_mean_free_path_1e-16_ohm_m2": 39.8}, "structure": {"cell": {"a": 8.849}, "sites": [["Ba", "2a", 0, 0, 0], ["Au", "8c", 0.25, 0.25, 0.25], ["Ge", "24g", 0, 0.1469, 0.3608]], "relaxed_in": "r²SCAN", "starting_structure": "a calculated one from the Alexandria database"}, "ground_state": {"method": "r²SCAN", "program": "dft", "energy_above_hull_meV_per_atom": 58, "magnetic_order": "none"}, "notes_on_the_results": {"notes": ["On their own k-mesh, these sums have 0.25 states per eV and atom at the Fermi level."]}, "run_times": {"this_property": ["r²SCAN single point with band energies (17 atoms, 5×5×5 k-mesh, bands at 18 k-points): 24 s on 4 vCPUs (Intel Xeon).", "r²SCAN single point with band energies, 6 runs (17 atoms, 5×5×5 k-mesh): from 13 s (bands at 45 k-points) to 45 s (bands at 320 k-points) on 16 vCPUs, summing to 3.3 min.", "BoltzTraP2, band interpolation and Boltzmann transport, 4 runs (17 atoms, 10 bands): from 4 s (18 irreducible k-points) to 6 s (249 irreducible k-points) on 4 vCPUs (AMD EPYC), summing to 19 s.", "Together these used 55 vCPU-minutes."]}}